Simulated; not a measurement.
{"material": "amorphous Nb₂O₅ on Si", "family": "amorphous insulators on silicon, germanium and other cubic channels", "design": {"channel": "Si", "host": "Nb", "guest": null, "share": 0.3, "nitrogen": 0}, "what": "one periodic stack of amorphous Nb₂O₅ and Si(001), with two interfaces", "formula": "Nb32O96Si88", "method": "A stack is periodic, with two abrupt interfaces on Si(001), and has no native oxide, interlayer, hydrogen or fixed charge. The insulator has just enough extra anions to take the electrons of the faces' cut bonds. The insulator was melted and quenched between the faces by the learned potential PET-MAD, with every mass set to 25 u, under restraints that keep the channel whole, its back bonds free of anions, the anions apart and the film unpolarised. Then r²SCAN relaxed it for up to about eight steps at one k-point, with the channel's inner planes held, and lined up the two sides by the potentials at their atoms. The insulator's edges are medians over 6 cells of the glass alone, which PET-MAD quenched and r²SCAN relaxed. They are from PBE0 with 1/ε∞ of exact exchange, in one snapshot of PET-MAD's zero-point and 300 K vibrations. The channel's edges are HSE06's at r²SCAN's lattice, with the valence edge raised as spin–orbit coupling raises r²SCAN's. The code is our DFT code, but for the channel's lattice and spin–orbit shift and the glass's ε∞, which are VASP's.", "check_against_measurements": {"summary": "This method failed its check, against internal photoemission from one group on 12 channels and photoemission from seven groups on silicon. Between channels, a change in the insulator's conduction edge over the channel's valence edge was 0.68 eV off (root mean square), where 0.5 was allowed and predicting no change gives 0.70. A change of insulator was 0.69 eV off for electrons, against 0.64, and 0.87 for holes, against 0.92. Without silica, both were about twice as far off as predicting no change. Against internal photoemission, the conduction edges of insulators other than silica lay 0.5 eV too low on silicon, on average, and 0.5 eV too high on germanium. Barriers for holes were 0.7 eV too high on average, and Al₂O₃'s and HfO₂'s on silicon 0.9 to 2.3 eV too high. Nine of the alloy channels weren't compared, SiGe among them. The channel's gap, which the barrier for electrons subtracts, is unchecked, as are the density, the permittivity and the bonds.", "properties": {}}, "caveats": ["The potential feels no long-range field, and it sets where the ions near the interface end up, and so the interface's dipole. Melting eight pairs again in r²SCAN moved their mean barriers by up to 0.7 eV, and the standard errors leave that out.", "A stack has a gap if r²SCAN gives it over 0.3 eV at its one k-point. The others are averaged in, and the mean is unsound if they are the majority.", "By our own rule, a cell is partly crystallised if its cations' strongest Bragg peak is over half a perfect crystal's. Glassy ones have 0.15 to 0.4 of it, and some lie between.", "The hybrid's gaps of these glasses can miss those of real films by about 2 eV either way. Silica's is 9.9 eV against a measured 8.9 (Afanas'ev and Stesmans, 2000)."], "this_stack": {"electron_barrier_ev": null, "hole_barrier_ev": null, "r2scan_gap_at_one_k_point_ev": 0.035}, "mean_of_all_stacks": {"electron_barrier_ev": null, "hole_barrier_ev": null, "percent_with_a_gap": 20.0}, "partly_crystallised": false, "strongest_bragg_peak_of_the_cations": 0.235, "mean_atom_of_the_channel_faces": {"bonds_to_insulator_anions": 2.0, "bonds_to_insulator_cations": 0.0, "bonds_along_the_face": 0.0, "share_with_under_four_bonds": 0.0}, "largest_force_left_ev_angstrom": 0.285, "quench_ps": 13.8, "structure_from_learned_potential": {"lattice_angstrom": [[10.88, 0.0, 0.0], [0.0, 10.88, 0.0], [0.0, 0.0, 38.775]], "sites_fractional": [["Si", 0.9726, 0.9891, 0.351], ["Si", 0.2614, 0.2765, 0.3512], ["Si", 0.0307, 0.512, 0.3519], ["Si", 0.2227, 0.7305, 0.3532], ["Si", 0.522, 0.0214, 0.3523], ["Si", 0.7362, 0.2178, 0.3524], ["Si", 0.4755, 0.4709, 0.3513], ["Si", 0.7812, 0.7729, 0.3504], ["Si", 0.1304, 0.3798, 0.3128], ["Si", 0.3734, 0.1266, 0.3183], ["Si", 0.1217, 0.8775, 0.318], ["Si", 0.3732, 0.6254, 0.3182], ["Si", 0.6276, 0.3688, 0.3184], ["Si", 0.8692, 0.1207, 0.3129], ["Si", 0.6272, 0.8754, 0.3171], ["Si", 0.8819, 0.621, 0.3176], ["Si", 0.9997, 0.2505, 0.2807], ["Si", 0.2501, 0.0001, 0.2825], ["Si", 0.0009, 0.7502, 0.2814], ["Si", 0.2544, 0.505, 0.2796], ["Si", 0.4997, 0.2491, 0.2817], ["Si", 0.7462, 0.9962, 0.2793], ["Si", 0.4998, 0.7497, 0.2824], ["Si", 0.7501, 0.4988, 0.2827], ["Si", 0.125, 0.125, 0.2455], ["Si", 0.375, 0.375, 0.2455], ["Si", 0.125, 0.625, 0.2455], ["Si", 0.375, 0.875, 0.2455], ["Si", 0.625, 0.125, 0.2455], ["Si", 0.875, 0.375, 0.2455], ["Si", 0.625, 0.625, 0.2455], ["Si", 0.875, 0.875, 0.2455], ["Si", 0.0, 0.0, 0.2104], ["Si", 0.25, 0.25, 0.2104], ["Si", 0.0, 0.5, 0.2104], ["Si", 0.25, 0.75, 0.2104], ["Si", 0.5, 0.0, 0.2104], ["Si", 0.75, 0.25, 0.2104], ["Si", 0.5, 0.5, 0.2104], ["Si", 0.75, 0.75, 0.2104], ["Si", 0.125, 0.375, 0.1754], ["Si", 0.375, 0.125, 0.1754], ["Si", 0.125, 0.875, 0.1754], ["Si", 0.375, 0.625, 0.1754], ["Si", 0.625, 0.375, 0.1754], ["Si", 0.875, 0.125, 0.1754], ["Si", 0.625, 0.875, 0.1754], ["Si", 0.875, 0.625, 0.1754], ["Si", 0.0, 0.25, 0.1403], ["Si", 0.25, 0.0, 0.1403], ["Si", 0.0, 0.75, 0.1403], ["Si", 0.25, 0.5, 0.1403], ["Si", 0.5, 0.25, 0.1403], ["Si", 0.75, 0.0, 0.1403], ["Si", 0.5, 0.75, 0.1403], ["Si", 0.75, 0.5, 0.1403], ["Si", 0.125, 0.125, 0.1052], ["Si", 0.375, 0.375, 0.1052], ["Si", 0.125, 0.625, 0.1052], ["Si", 0.375, 0.875, 0.1052], ["Si", 0.625, 0.125, 0.1052], ["Si", 0.875, 0.375, 0.1052], ["Si", 0.625, 0.625, 0.1052], ["Si", 0.875, 0.875, 0.1052], ["Si", 0.9916, 0.0043, 0.0714], ["Si", 0.2466, 0.2588, 0.0717], ["Si", 0.9902, 0.5012, 0.0684], ["Si", 0.2472, 0.7489, 0.0712], ["Si", 0.4992, 0.0035, 0.072], ["Si", 0.7542, 0.2497, 0.07], ["Si", 0.4978, 0.5046, 0.068], ["Si", 0.7429, 0.7515, 0.0685], ["Si", 0.1236, 0.3758, 0.0349], ["Si", 0.3753, 0.1342, 0.0398], ["Si", 0.1078, 0.8686, 0.0398], ["Si", 0.3668, 0.6323, 0.0328], ["Si", 0.6291, 0.3737, 0.0358], ["Si", 0.8778, 0.1263, 0.0329], ["Si", 0.6149, 0.8825, 0.0345], ["Si", 0.8523, 0.6172, 0.0317], ["Si", 0.0494, 0.2084, 0.0013], ["Si", 0.2424, 0.0004, 0.013], ["Si", 0.9954, 0.7365, 0.0022], ["Si", 0.2107, 0.533, 0.9997], ["Si", 0.5149, 0.2359, 0.0029], ["Si", 0.7211, 0.0286, 0.0003], ["Si", 0.4472, 0.8033, 0.0013], ["Si", 0.7381, 0.4757, 0.9909], ["Nb", 0.0004, 0.2488, 0.398], ["O", 0.2854, 0.796, 0.4626], ["O", 0.3126, 0.0351, 0.7455], ["O", 0.1778, 0.545, 0.7302], ["O", 0.316, 0.8547, 0.5926], ["O", 0.644, 0.4059, 0.8497], ["O", 0.6539, 0.0498, 0.7011], ["O", 0.8035, 0.4142, 0.7332], ["O", 0.887, 0.2466, 0.9052], ["O", 0.555, 0.0955, 0.8562], ["O", 0.2813, 0.7882, 0.8482], ["O", 0.0059, 0.0705, 0.384], ["Nb", 0.7976, 0.5905, 0.7508], ["O", 0.8432, 0.9505, 0.8176], ["O", 0.8885, 0.1447, 0.7396], ["Nb", 0.4431, 0.8218, 0.8284], ["O", 0.0126, 0.3196, 0.7647], ["Nb", 0.27, 0.3455, 0.8632], ["O", 0.9132, 0.0009, 0.6632], ["Nb", 0.9661, 0.3718, 0.9303], ["O", 0.4344, 0.5288, 0.7543], ["O", 0.7456, 0.9493, 0.8926], ["O", 0.6073, 0.8831, 0.8238], ["O", 0.8111, 0.7411, 0.7741], ["O", 0.878, 0.3554, 0.8318], ["Nb", 0.3803, 0.8643, 0.4223], ["O", 0.2135, 0.9789, 0.5315], ["Nb", 0.932, 0.8661, 0.7837], ["O", 0.5395, 0.1825, 0.6379], ["O", 0.6196, 0.4954, 0.9656], ["O", 0.7328, 0.7132, 0.3866], ["O", 0.1394, 0.5557, 0.6673], ["Nb", 0.3878, 0.1935, 0.7394], ["Nb", 0.079, 0.9568, 0.6556], ["O", 0.7747, 0.6458, 0.8553], ["O", 0.3713, 0.3715, 0.363], ["Nb", 0.1762, 0.9287, 0.741], ["O", 0.3856, 0.4976, 0.6892], ["O", 0.5106, 0.7604, 0.4328], ["O", 0.4671, 0.3013, 0.9679], ["Nb", 0.9267, 0.6154, 0.8836], ["O", 0.7684, 0.9826, 0.9631], ["O", 0.4633, 0.9565, 0.3864], ["O", 0.4928, 0.7697, 0.9634], ["Nb", 0.1992, 0.5477, 0.9139], ["O", 0.4908, 0.8241, 0.882], ["O", 0.9282, 0.7946, 0.9685], ["Nb", 0.3101, 0.6391, 0.7593], ["O", 0.6893, 0.7372, 0.9324], ["O", 0.0777, 0.9771, 0.7778], ["O", 0.3317, 0.6619, 0.9212], ["Nb", 0.8097, 0.8459, 0.9331], ["O", 0.3661, 0.3953, 0.9079], ["Nb", 0.6124, 0.2198, 0.6806], ["O", 0.0857, 0.7953, 0.6684], ["O", 0.2501, 0.5312, 0.865], ["Nb", 0.0039, 0.4132, 0.8055], ["O", 0.1248, 0.6229, 0.3641], ["O", 0.0845, 0.9722, 0.6067], ["O", 0.15, 0.3522, 0.8268], ["Nb", 0.4168, 0.1433, 0.8333], ["O", 0.6126, 0.3946, 0.6729], ["O", 0.0301, 0.2618, 0.963], ["O", 0.3394, 0.9071, 0.9934], ["O", 0.4523, 0.8775, 0.5168], ["Nb", 0.7707, 0.3054, 0.871], ["O", 0.8211, 0.2522, 0.3847], ["Nb", 0.3239, 0.9205, 0.4947], ["O", 0.6478, 0.5989, 0.7202], ["O", 0.2776, 0.3071, 0.6529], ["O", 0.4097, 0.3327, 0.8379], ["O", 0.5006, 0.6456, 0.8338], ["Nb", 0.5246, 0.4012, 0.9291], ["O", 0.0961, 0.0067, 0.7063], ["Nb", 0.4981, 0.7128, 0.9169], ["O", 0.6894, 0.5629, 0.4494], ["O", 0.2441, 0.0373, 0.6557], ["O", 0.392, 0.7683, 0.7836], ["O", 0.9105, 0.7812, 0.8981], ["O", 0.9952, 0.4274, 0.3842], ["O", 0.1088, 0.6422, 0.9942], ["O", 0.0339, 0.778, 0.8175], ["O", 0.552, 0.5566, 0.903], ["Nb", 0.2145, 0.4255, 0.688], ["O", 0.8547, 0.9198, 0.7376], ["Nb", 0.237, 0.9816, 0.58], ["O", 0.0585, 0.3378, 0.6937], ["O", 0.0045, 0.2464, 0.4417], ["Nb", 0.3571, 0.1612, 0.6433], ["O", 0.1782, 0.2435, 0.384], ["O", 0.6262, 0.1219, 0.3643], ["O", 0.1488, 0.0973, 0.9936], ["Nb", 0.6189, 0.6344, 0.4159], ["O", 0.0499, 0.7799, 0.7451], ["O", 0.6354, 0.2998, 0.9085], ["O", 0.615, 0.1304, 0.9924], ["O", 0.3743, 0.9822, 0.8202], ["O", 0.4341, 0.1473, 0.6918], ["Nb", 0.5353, 0.4724, 0.7116], ["Nb", 0.0771, 0.6706, 0.706], ["O", 0.2741, 0.3087, 0.7305], ["O", 0.0102, 0.5524, 0.8446], ["Nb", 0.1562, 0.6818, 0.8392], ["Nb", 0.6477, 0.5638, 0.8327], ["O", 0.545, 0.2979, 0.7278], ["O", 0.5305, 0.5227, 0.3878], ["O", 0.9398, 0.543, 0.7784], ["O", 0.2367, 0.4867, 0.961], ["O", 0.1099, 0.6846, 0.8885], ["O", 0.2829, 0.1672, 0.8651], ["O", 0.4431, 0.1901, 0.7854], ["O", 0.8504, 0.4165, 0.969], ["O", 0.7941, 0.2246, 0.6849], ["O", 0.8787, 0.8781, 0.3626], ["O", 0.7712, 0.1587, 0.8476], ["Nb", 0.7098, 0.9941, 0.849], ["Nb", 0.8225, 0.0382, 0.7054], ["O", 0.6851, 0.5355, 0.787], ["O", 0.3781, 0.0032, 0.4527], ["O", 0.8424, 0.4645, 0.8963], ["O", 0.1233, 0.3755, 0.9033], ["O", 0.9185, 0.6219, 0.7102], ["O", 0.3296, 0.1244, 0.5958], ["Nb", 0.9214, 0.3023, 0.7223], ["O", 0.2718, 0.7918, 0.3893], ["O", 0.2622, 0.7701, 0.7256], ["O", 0.2141, 0.5962, 0.798], ["O", 0.0144, 0.5526, 0.9285]]}, "structure_after_r2scan": {"lattice_angstrom": [[10.88, 0.0, 0.0], [0.0, 10.88, 0.0], [0.0, 0.0, 38.775]], "sites_fractional": [["Si", 0.9729, 0.99, 0.3498], ["Si", 0.2612, 0.2772, 0.3501], ["Si", 0.0299, 0.5119, 0.3504], ["Si", 0.2224, 0.7298, 0.3518], ["Si", 0.5221, 0.0231, 0.3502], ["Si", 0.7362, 0.2186, 0.3509], ["Si", 0.4764, 0.4714, 0.3504], ["Si", 0.7824, 0.7718, 0.3494], ["Si", 0.1301, 0.3796, 0.3119], ["Si", 0.3726, 0.1277, 0.3173], ["Si", 0.1229, 0.8786, 0.3175], ["Si", 0.3742, 0.6261, 0.3177], ["Si", 0.6281, 0.3702, 0.3176], ["Si", 0.8698, 0.1215, 0.312], ["Si", 0.6274, 0.8741, 0.3167], ["Si", 0.8814, 0.6208, 0.3166], ["Si", 0.9999, 0.2505, 0.2801], ["Si", 0.2504, 0.0002, 0.2818], ["Si", 0.0016, 0.7507, 0.2811], ["Si", 0.2549, 0.5054, 0.2794], ["Si", 0.5, 0.2499, 0.2813], ["Si", 0.7462, 0.9958, 0.2791], ["Si", 0.5, 0.7497, 0.2818], ["Si", 0.75, 0.4991, 0.2819], ["Si", 0.125, 0.125, 0.2455], ["Si", 0.375, 0.375, 0.2455], ["Si", 0.125, 0.625, 0.2455], ["Si", 0.375, 0.875, 0.2455], ["Si", 0.625, 0.125, 0.2455], ["Si", 0.875, 0.375, 0.2455], ["Si", 0.625, 0.625, 0.2455], ["Si", 0.875, 0.875, 0.2455], ["Si", 0.0, 0.0, 0.2104], ["Si", 0.25, 0.25, 0.2104], ["Si", 0.0, 0.5, 0.2104], ["Si", 0.25, 0.75, 0.2104], ["Si", 0.5, 0.0, 0.2104], ["Si", 0.75, 0.25, 0.2104], ["Si", 0.5, 0.5, 0.2104], ["Si", 0.75, 0.75, 0.2104], ["Si", 0.125, 0.375, 0.1754], ["Si", 0.375, 0.125, 0.1754], ["Si", 0.125, 0.875, 0.1754], ["Si", 0.375, 0.625, 0.1754], ["Si", 0.625, 0.375, 0.1754], ["Si", 0.875, 0.125, 0.1754], ["Si", 0.625, 0.875, 0.1754], ["Si", 0.875, 0.625, 0.1754], ["Si", 0.0, 0.25, 0.1403], ["Si", 0.25, 0.0, 0.1403], ["Si", 0.0, 0.75, 0.1403], ["Si", 0.25, 0.5, 0.1403], ["Si", 0.5, 0.25, 0.1403], ["Si", 0.75, 0.0, 0.1403], ["Si", 0.5, 0.75, 0.1403], ["Si", 0.75, 0.5, 0.1403], ["Si", 0.125, 0.125, 0.1052], ["Si", 0.375, 0.375, 0.1052], ["Si", 0.125, 0.625, 0.1052], ["Si", 0.375, 0.875, 0.1052], ["Si", 0.625, 0.125, 0.1052], ["Si", 0.875, 0.375, 0.1052], ["Si", 0.625, 0.625, 0.1052], ["Si", 0.875, 0.875, 0.1052], ["Si", 0.9946, 0.0015, 0.0711], ["Si", 0.2501, 0.256, 0.0714], ["Si", 0.9914, 0.4991, 0.0681], ["Si", 0.2487, 0.7478, 0.071], ["Si", 0.5008, 0.0022, 0.0717], ["Si", 0.7569, 0.2475, 0.0697], ["Si", 0.5003, 0.5035, 0.0681], ["Si", 0.7442, 0.7499, 0.0681], ["Si", 0.1262, 0.3734, 0.0347], ["Si", 0.3778, 0.1316, 0.0386], ["Si", 0.1125, 0.8681, 0.0389], ["Si", 0.3717, 0.633, 0.0324], ["Si", 0.6316, 0.3718, 0.0355], ["Si", 0.8813, 0.1232, 0.0322], ["Si", 0.6165, 0.8807, 0.0338], ["Si", 0.8561, 0.6179, 0.0306], ["Si", 0.0544, 0.2049, 0.0012], ["Si", 0.2466, 0.9976, 0.0113], ["Si", 0.0029, 0.7348, 0.0017], ["Si", 0.2153, 0.5323, 0.0011], ["Si", 0.5219, 0.2307, 0.0028], ["Si", 0.7247, 0.0248, 0.9999], ["Si", 0.4505, 0.8033, 0.0], ["Si", 0.743, 0.4764, 0.9917], ["Nb", 0.9995, 0.2496, 0.3969], ["O", 0.2978, 0.8021, 0.4624], ["O", 0.3644, 0.033, 0.7466], ["O", 0.2223, 0.5346, 0.7312], ["O", 0.3748, 0.8548, 0.589], ["O", 0.6577, 0.4137, 0.8466], ["O", 0.7067, 0.0422, 0.7032], ["O", 0.8577, 0.4144, 0.7287], ["O", 0.894, 0.2461, 0.9034], ["O", 0.5823, 0.0989, 0.8582], ["O", 0.3075, 0.7793, 0.8482], ["O", 0.0062, 0.0709, 0.3829], ["Nb", 0.8493, 0.5893, 0.7479], ["O", 0.8782, 0.944, 0.8157], ["O", 0.9461, 0.1307, 0.7395], ["Nb", 0.4635, 0.8297, 0.8275], ["O", 0.0463, 0.3117, 0.7665], ["Nb", 0.2763, 0.325, 0.8687], ["O", 0.9753, 0.0027, 0.6648], ["Nb", 0.968, 0.3704, 0.931], ["O", 0.4782, 0.5395, 0.7553], ["O", 0.7761, 0.9509, 0.8898], ["O", 0.6274, 0.8974, 0.8219], ["O", 0.8527, 0.7356, 0.7727], ["O", 0.8879, 0.3586, 0.8299], ["Nb", 0.3813, 0.8663, 0.42], ["O", 0.2579, 0.9888, 0.5335], ["Nb", 0.9823, 0.8544, 0.785], ["O", 0.5952, 0.1747, 0.6404], ["O", 0.6269, 0.4997, 0.9646], ["O", 0.7404, 0.7076, 0.3856], ["O", 0.1911, 0.5449, 0.6685], ["Nb", 0.4389, 0.1892, 0.7421], ["Nb", 0.137, 0.9477, 0.6575], ["O", 0.7988, 0.6407, 0.8495], ["O", 0.3708, 0.373, 0.3614], ["Nb", 0.2411, 0.9074, 0.7465], ["O", 0.4364, 0.4866, 0.6909], ["O", 0.5145, 0.7642, 0.4279], ["O", 0.4787, 0.2972, 0.9669], ["Nb", 0.9455, 0.6129, 0.882], ["O", 0.7713, 0.9753, 0.9623], ["O", 0.4585, 0.9598, 0.3837], ["O", 0.5033, 0.7697, 0.9622], ["Nb", 0.2156, 0.5407, 0.916], ["O", 0.51, 0.8168, 0.8784], ["O", 0.9398, 0.7905, 0.9665], ["Nb", 0.3399, 0.6304, 0.7604], ["O", 0.7016, 0.7393, 0.9293], ["O", 0.1251, 0.9633, 0.7788], ["O", 0.3441, 0.6598, 0.9206], ["Nb", 0.8238, 0.8467, 0.9321], ["O", 0.3729, 0.3968, 0.9102], ["Nb", 0.6644, 0.2128, 0.6836], ["O", 0.1319, 0.7815, 0.6658], ["O", 0.2686, 0.5196, 0.866], ["Nb", 0.0264, 0.4036, 0.8074], ["O", 0.1241, 0.6228, 0.3621], ["O", 0.142, 0.9622, 0.6088], ["O", 0.161, 0.3313, 0.8316], ["Nb", 0.4459, 0.1476, 0.8363], ["O", 0.6601, 0.3865, 0.6755], ["O", 0.0343, 0.2613, 0.9627], ["O", 0.3418, 0.9047, 0.9905], ["O", 0.4873, 0.8816, 0.5097], ["Nb", 0.7788, 0.3075, 0.8698], ["O", 0.8203, 0.2527, 0.3833], ["Nb", 0.3499, 0.9265, 0.4929], ["O", 0.6958, 0.5967, 0.7177], ["O", 0.3284, 0.2984, 0.6535], ["O", 0.4181, 0.3274, 0.8412], ["O", 0.5326, 0.6609, 0.8211], ["Nb", 0.536, 0.401, 0.9302], ["O", 0.1639, 0.9729, 0.7085], ["Nb", 0.5124, 0.7118, 0.916], ["O", 0.6883, 0.5642, 0.4498], ["O", 0.3021, 0.0284, 0.6568], ["O", 0.3739, 0.7936, 0.7807], ["O", 0.9255, 0.774, 0.8963], ["O", 0.9941, 0.428, 0.3827], ["O", 0.1135, 0.6389, 0.992], ["O", 0.0644, 0.7619, 0.8188], ["O", 0.5576, 0.5563, 0.9019], ["Nb", 0.2679, 0.4142, 0.6889], ["O", 0.9145, 0.9036, 0.7358], ["Nb", 0.2904, 0.9832, 0.5811], ["O", 0.1107, 0.3244, 0.6952], ["O", 0.0023, 0.2481, 0.4406], ["Nb", 0.4133, 0.1541, 0.6448], ["O", 0.178, 0.2441, 0.3827], ["O", 0.6262, 0.1227, 0.3623], ["O", 0.1523, 0.0943, 0.9914], ["Nb", 0.6234, 0.6328, 0.4149], ["O", 0.1095, 0.7606, 0.7495], ["O", 0.6447, 0.3046, 0.9064], ["O", 0.6218, 0.128, 0.9901], ["O", 0.3943, 0.9884, 0.8208], ["O", 0.4862, 0.1448, 0.694], ["Nb", 0.5854, 0.4677, 0.7141], ["Nb", 0.1328, 0.6674, 0.7049], ["O", 0.3251, 0.3037, 0.7321], ["O", 0.0346, 0.5439, 0.8443], ["Nb", 0.192, 0.6612, 0.8411], ["Nb", 0.6748, 0.5641, 0.8253], ["O", 0.5981, 0.2923, 0.7308], ["O", 0.5348, 0.521, 0.3867], ["O", 0.9794, 0.5349, 0.7774], ["O", 0.2491, 0.4843, 0.9623], ["O", 0.1289, 0.6768, 0.8888], ["O", 0.3082, 0.1547, 0.8698], ["O", 0.4875, 0.1904, 0.7887], ["O", 0.8494, 0.4143, 0.9668], ["O", 0.8455, 0.2161, 0.6862], ["O", 0.8783, 0.8791, 0.3608], ["O", 0.7914, 0.1624, 0.8438], ["Nb", 0.7453, 0.995, 0.8458], ["Nb", 0.8768, 0.0264, 0.7063], ["O", 0.7253, 0.522, 0.7817], ["O", 0.3886, 0.0083, 0.4502], ["O", 0.8532, 0.4645, 0.8938], ["O", 0.1358, 0.3686, 0.9042], ["O", 0.9683, 0.6304, 0.7097], ["O", 0.3877, 0.1229, 0.5974], ["Nb", 0.9711, 0.2932, 0.722], ["O", 0.2708, 0.7898, 0.3883], ["O", 0.3026, 0.7512, 0.7204], ["O", 0.2508, 0.5776, 0.7996], ["O", 0.0256, 0.5461, 0.9277]]}, "definitions": "The barrier for holes is the channel's valence edge less the insulator's, and that for electrons is the insulator's conduction edge less the channel's. By our own rule, the glass's valence edge passes over one filled level for every 20 anions, which in oxides usually puts it 0.2 to 0.7 eV under the highest, and with nitrogen can put it further. Its conduction edge passes over up to as many empty levels that are spread over fewer than ten atoms.", "notes_on_the_results": {"why_null": "Most of this design's stacks have no gap, so charge can cross their interfaces and pin the line-up. The mean barriers are left null, as are those of each stack with no gap."}, "run_times": ["r²SCAN and HSE06 on the channel's crystal in our DFT code (8 atoms): 26 s on 16 vCPUs (Intel Xeon).", "melt, quench and vibrations of the glass with PET-MAD, 6 runs (98 atoms): 1,696 to 1,790 s each on 4 vCPUs (Intel Xeon).", "r²SCAN relaxation of the glass in our DFT code, 6 runs (98 atoms): 217 to 749 s each on 16 vCPUs (AMD EPYC, Intel Xeon).", "levels of the glass in our DFT code, once with HSE06 and twice with dielectric-dependent PBE0, 6 runs (98 atoms): 242 to 459 s each on 16 vCPUs (AMD EPYC).", "melt and quench of the insulator on the channel with PET-MAD, 10 runs (216 atoms): 587 to 1,181 s each on 16 vCPUs (AMD EPYC, Intel Xeon).", "r²SCAN relaxation of the stack in our DFT code, 10 runs (216 atoms): 174 to 783 s each on 16 vCPUs (AMD EPYC, Intel Xeon)."]}